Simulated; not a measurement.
{"formula": "Sr2CuGaO3S", "space_group": "P4/nmm", "property": "point defect", "of": {"defect": "Mn on Cu's site"}, "method": {"name": "r²SCAN supercell at one k-point, searched from several starting structures in PBEsol, corrected for its size, and set against HSE06's band edges", "program": "VASP 6.6.1, with our DFT code for the band edges and the permittivity, and pydefect 0.10.1 for the correction", "known_error": "Twenty-nine levels of Ti to Cu, nearly all in tetrahedral semiconductors, were 0.2 eV from measured ones on average, but both in gaps of over 3.5 eV were 0.8 too high; formation energies were 0.5 eV off for Schottky and Frenkel pairs, nearly all in halides, and a like calculation of neutral oxygen vacancies was 0.8 eV off."}, "notes": ["Charges from +4 to 0 were calculated, in a supercell of 128 atoms whose images lie 10.9 Å apart. There, at one mean-value k-point, away from Γ, VASP relaxed 27 defect structures with PBEsol, and then, with r²SCAN, the best at each charge that the defect held. A relaxation stops, often at its first step in the second functional, once it is predicted to gain under 4 meV more in the first or 8 meV in the second, and that gain is counted. One that runs out of steps may have up to 50 meV left. The size correction (after Kumagai and Oba) uses a static permittivity of 13.2 to 16.0 by axis.", "Where Mn has a partly filled d or f shell, its levels are less sure, since r²SCAN misplaces such a shell.", "Only the nearest neighbours are listed, so longer bonds may be left out.", "The remaining notes are on the crystal's structure and ground state.", "r²SCAN puts Cu's and Ag's filled d levels too high, so such a compound's gap is typically 0.8 to 1.5 eV too narrow, and can close."], "caution": "Some of these results are doubtful; see the notes after them.", "values": {"host_band_gap_eV": 2.06, "stable_charges": [1, 0], "further_charges_may_be_stable": true, "transition_levels": [{"charges": "+1/0", "above_valence_band_eV": null, "below_conduction_band_eV": null}], "formation_energy_with_fermi_level_at_valence_band_top_eV": {"+1": 1.04, "0": null}, "formation_energy_with_fermi_level_in_mid_gap_eV": 2.07, "growth_for_these_energies": {"favours_the_defect": "most", "chemical_potentials_from_elements_at_0_K_eV": {"Mn": -2.67, "Cu": 0.0}, "in_equilibrium_with": ["the phases into which the crystal would decompose, in its place", "elemental Cu", "solid SrS from the Materials Project", "solid Sr₂Ga₂O₅ from the Materials Project", "solid SrSO₄ from the Materials Project", "solid Sr₃Ga₄O₉ from the Materials Project", "solid Sr₂MnO₄ from the Materials Project"]}, "unpaired_electrons": {"+1": 5}}, "structure": {"origin_choice": 2, "cell": {"a": 3.858, "c": 15.749}, "sites": [["Sr", "2c", 0.25, 0.25, 0.1843], ["Sr", "2c", 0.25, 0.25, 0.4133], ["Cu", "2a", 0.75, 0.25, 0], ["Ga", "2c", 0.25, 0.25, 0.6884], ["O", "2c", 0.25, 0.25, 0.5693], ["O", "4f", 0.75, 0.25, 0.2884], ["S", "2c", 0.25, 0.25, 0.9099]], "relaxed_in": "r²SCAN", "starting_structure": "a calculated one from the Materials Project"}, "ground_state": {"method": "r²SCAN", "program": "our DFT code", "energy_above_hull_meV_per_atom": 15, "magnetic_order": "none"}, "notes_on_the_results": {"notes": ["Aligned by the mean electrostatic potential, HSE06's valence-band top lies 0.69 eV below r²SCAN's, and its conduction-band bottom 0.18 eV above r²SCAN's, whose gap is 1.19 eV with the supercell's settings. Unless it is said below, a deep level stays put while those edges move, so its depth changes by that edge's shift.", "The level (+1/0) isn't given: a further electron may well be held like the one before it, but this method can't show how deeply. It isn't known whether the defect can turn negative.", "At a charge of +1, with five unpaired electrons and 90% of the atoms' spin on one Mn, it has 4 S at 2.39 Å and 4 Cu at 2.79 Å, where Cu had 4 S at 2.39 Å and 4 Cu at 2.73 Å.", "These energies put the crystal 15 meV per atom above its competing phases of other formulas, which is within the functional's error, so it is taken as level with them, which narrows the chemical potentials' range or fixes them.", "These further numbers aren't settled. By r²SCAN's own states, at +4, +3, +2, +1 and 0, (+1/0) lies 0.28 eV inside the conduction band. A carrier in a wide orbital is counted from its band edge there, and moves with it from r²SCAN to HSE06. The energy of so spread an electron depends on the cell. At its one k-point, the perfect crystal's lowest empty level lies 0.48 eV above the conduction-band bottom.", "These numbers aren't settled, and are only for information. With the Fermi level at the valence-band top, the formation energy came out at 3.08 eV or less at a charge of 0. A bound isn't a run's energy, but that of the next charge with a weakly bound carrier added.", "With the Fermi level at the valence-band top, the formation energy is 5.32 eV at a charge of +4. By these runs that charge is never stable, and in a larger cell the defect may not keep it.", "O₂ is taken as no richer than at 1000 K and 1 bar, and all else is at 0 K. Elemental Mn is taken as antiferromagnetic, body-centred cubic δ-Mn. That came out below α-Mn, the real form at room temperature, in the collinear magnetic orders that we calculated."]}, "run_times": {"this_property": ["Our DFT code, r²SCAN single point (16 atoms, 36 k-points): 10 s on 4 vCPUs (AMD EPYC).", "Our DFT code, HSE06 single point (16 atoms, 98 k-points): 77 s on 16 vCPUs (AMD EPYC).", "Our DFT code, r²SCAN single point with band energies (16 atoms, 98 k-points, bands at 4 k-points): 14 s on 4 vCPUs (AMD EPYC).", "Our DFT code, r²SCAN DFPT Γ-point phonons, permittivity and Born charges with their ground state (16 atoms, 98 k-points, further k-points of its own for the field's response): 64 s on 16 vCPUs (AMD EPYC).", "pydefect, finite-size charge corrections, 27 runs: 2 to 3 s each on 4 vCPUs (AMD EPYC), summing to 62 s.", "Its runs, timed or not, include those on the perfect crystal, and any on an element, but not those behind its hull of competing phases."]}}